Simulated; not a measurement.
{"subject": "Diffusion of H along the Σ7 (111) twist boundary of Cu (fcc)", "series": ["Solutes and the host's own atoms diffusing along the Σ7 (111) twist boundary of Cu (fcc), in which the moving element changes", "Diffusion of H along grain boundaries of Cu (fcc), in which the boundary changes", "Diffusion of H along the Σ7 (111) twist boundary of metals, in which the host changes"], "method": "Plane-wave PAW r²SCAN, at a cutoff of 510 eV, with no spin–orbit coupling, zero-point energy, tunnelling or entropy. The periodic cell has 273 sites and one defect, 11.6 Å from its images. Its size is fixed, as are the atoms at its second boundary, 14.6 Å away on one side and 12.5 Å on the other side. The perfect crystal's cell has 108 sites, and meshes that are about as dense. A learned potential proposed the defect's forms and the hops between them, some of several atoms at once, within about 4.5 Å of the boundary. An optimiser of ours then relaxed on r²SCAN's forces the forms that might be lowest, and the forms and saddles of the lowest routes, aiming at 0.03 eV/Å, on 4 k-points and with a Gaussian smearing of 0.25 eV. Those runs had no spin. Hops in which atoms pass from site to site in a ring round the cell were left out. Each relaxed hop was traced from end to end, in steps that move no atom by more than about 0.7 Å, so a short one may have no points but its ends and its top. No frequencies were calculated. Each energy is a single point on 20 k-points, with a search for lower electronic states, extrapolated from a smearing of 0.15 eV. There the program solves a few k-points and interpolates to the rest, and the search's trials take a coarser mesh. The other methods are such single points on r²SCAN's deciding structures, on 20 k-points, scaled to their own volume of Cu: PBEsol (480 eV, lengths × 0.9964) and RPBE (480 eV, lengths × 1.0269). Lengths, charges and moments are r²SCAN's. A route is a chain of hops that carries H on without end, at least partly along the named direction, and its migration barrier is its highest point over that defect's lowest form. Each activation energy counts from the lowest state in its own cell, so where the boundary binds the mover it can have a higher one than the crystal and still carry more. An activation energy adds the cost of forming that defect from the lowest state of H in the same cell, with the host's atoms taken from or given to the perfect crystal. H was made to travel only as an interstitial.", "known_errors": "In random cases without a gap, a second search, twice as hard and on another potential, changed the easiest direction's value by 0.03 eV on average (2% of the mean value), and by over 0.1 eV in 4 of 32, and the other direction's by 0.02 eV on average (1% of the mean value), and by over 0.1 eV in 3 of 32. In tests, mostly of metals' grain boundaries, a new search in a cell of about twice the area changed the easiest direction's value by 0.15 eV on average (8% of the mean value), and by over 0.1 eV in 7 of 12, and the other direction's by 0.13 eV on average (6% of the mean value), and by over 0.1 eV in 3 of 11. One ordered boundary or interface at 0 K isn't a real one, which is more disordered and has many routes.", "lab_check": "This sort missed its lab check, of activation energies in metals. Differences between guests in one metal were off by 0.41 eV, or 148% of their measured size. Differences between metals' self-diffusion were off by 0.50 eV, or 54% of their measured size. Most guests' measurements are of the triple product, which includes segregation, and were compared with the route's top over the guest in the perfect crystal. The median of three of our higher-energy boundaries stood for a polycrystal. Each was taken in its easiest direction, though a real polycrystal needs the harder ones too.", "clean_boundary": {"method": "r²SCAN", "crystal": "fcc", "sigma": 7, "disorientation_deg": 38.21, "energy_J_m2": 0.41, "excess_volume_A": 0.11, "work_of_separation_J_m2": 2.73, "roomiest_hole_radius_A": 1.83, "roomiest_hole_radius_in_the_bulk_A": 1.79, "repeat_in_coincidence_cells": 1, "found_by": "A search of 3,445 trials on interatomic potentials, ranked by the learned PET-MAD, varied the grains' slide, the boundary's number of atoms and its repeat, at the crystal's composition. r²SCAN relaxed the lowest candidates, and this is the lowest of those that ended soundly, or the simplest that ties with it. Another form lies within 3% of its energy."}, "in_the_perfect_crystal": [{"defect": "H on a site", "searched": {"PET-MAD": {"starts": 5, "forms": 1}, "r²SCAN": {"forms": 1}}, "forms": [{"form": "A", "H": {"neighbours_A": {"Cu": [1.69, 1.69, 1.69]}, "next_atom_beyond_those_A": 2.79, "Voronoi_volume_A3": 10.0, "from_the_nearest_Cu_site_A": 1.2, "Bader_charge_e": -0.24}, "over_the_lowest_form_eV": {"r²SCAN": 0.0}}], "lowest_form_over_the_lowest_state_of_H_here_eV": {"r²SCAN": 0.96, "PBEsol": 1.08, "RPBE": 0.84}}, {"defect": "H as an interstitial", "searched": {"PET-MAD": {"starts": 23, "forms": 2, "paths": 8}, "r²SCAN": {"forms": 2, "paths": 1}}, "forms": [{"form": "A", "H": {"neighbours_A": {"Cu": [1.83, 1.83, 1.83, 1.83, 1.83, 1.83]}, "next_atom_beyond_those_A": 3.11, "Voronoi_volume_A3": 6.1, "Bader_charge_e": -0.28}, "over_the_lowest_form_eV": {"r²SCAN": 0.0}}, {"form": "B", "H": {"neighbours_A": {"Cu": [1.64, 1.64, 1.64, 1.64]}, "next_atom_beyond_those_A": 2.98, "Voronoi_volume_A3": 7.0, "Bader_charge_e": -0.3}, "over_the_lowest_form_eV": {"r²SCAN": 0.21}}], "lowest_form_over_the_lowest_state_of_H_here_eV": {"r²SCAN": 0.0, "PBEsol": 0.0, "RPBE": 0.0}, "main_hops": [{"hop": 1, "between_forms": ["A", "B"], "atoms_that_move_A": [["H", 1.54]], "H_at_the_top": {"neighbours_A": {"Cu": [1.59, 1.59, 1.59]}, "next_atom_beyond_those_A": 2.13, "Voronoi_volume_A3": 6.9, "Bader_charge_e": -0.27}, "top_over_its_two_ends_eV": {"r²SCAN": [0.36, 0.15]}, "top_over_the_lowest_form_eV": {"r²SCAN": 0.36}}], "lowest_route_in_any_direction": {"hops_in_a_repeat": 2, "repeat_A": 2.53, "highest_hop": 1, "migration_barrier_eV": {"r²SCAN": 0.36, "PBEsol": 0.4, "RPBE": 0.31}}}], "at_the_boundary": [{"defect": "H on a site", "searched": {"PET-MAD": {"starts": 44, "forms": 31}, "r²SCAN": {"forms": 6}}, "forms": [{"form": "A", "H": {"height_A": 2.03, "neighbours_A": {"Cu": [1.8, 1.8, 1.81, 1.81, 1.87]}, "next_atom_beyond_those_A": 3.08, "Voronoi_volume_A3": 8.4, "from_the_nearest_Cu_site_A": 1.56, "Bader_charge_e": -0.27}, "over_the_lowest_form_eV": {"r²SCAN": 0.0}}, {"form": "B", "H": {"height_A": 2.07, "neighbours_A": {"Cu": [1.79, 1.8, 1.81, 1.82, 1.84]}, "next_atom_beyond_those_A": 3.05, "Voronoi_volume_A3": 8.2, "from_the_nearest_Cu_site_A": 1.72, "Bader_charge_e": -0.27}, "over_the_lowest_form_eV": {"r²SCAN": 0.01}}, {"form": "C", "H": {"height_A": 1.43, "neighbours_A": {"Cu": [1.69, 1.69, 1.7]}, "next_atom_beyond_those_A": 2.68, "Voronoi_volume_A3": 9.7, "from_the_nearest_Cu_site_A": 1.08, "Bader_charge_e": -0.25}, "over_the_lowest_form_eV": {"r²SCAN": 0.08}}], "lowest_form_over_the_lowest_state_of_H_here_eV": {"r²SCAN": 0.68, "PBEsol": 0.79, "RPBE": 0.57}}, {"defect": "H as an interstitial", "searched": {"PET-MAD": {"starts": 183, "forms": 108, "paths": 1065}, "r²SCAN": {"forms": 16, "paths": 7, "further_tops_looked_at": 27}}, "forms": [{"form": "A", "H": {"height_A": 0.02, "neighbours_A": {"Cu": [1.85, 1.86, 1.86, 1.87, 1.9, 1.92]}, "next_atom_beyond_those_A": 3.07, "Voronoi_volume_A3": 6.9, "Bader_charge_e": -0.28}, "over_the_lowest_form_eV": {"r²SCAN": 0.0}}, {"form": "B", "H": {"height_A": 0.02, "neighbours_A": {"Cu": [1.77, 1.77, 1.86, 1.86, 1.95, 2.07]}, "next_atom_beyond_those_A": 2.93, "Voronoi_volume_A3": 6.9, "Bader_charge_e": -0.27}, "over_the_lowest_form_eV": {"r²SCAN": 0.05}}, {"form": "C", "H": {"height_A": 0.14, "neighbours_A": {"Cu": [1.78, 1.78, 1.79, 1.82, 1.83]}, "next_atom_beyond_those_A": 2.42, "Voronoi_volume_A3": 6.8, "Bader_charge_e": -0.27}, "over_the_lowest_form_eV": {"r²SCAN": 0.07}}, {"form": "D", "H": {"height_A": 0.07, "neighbours_A": {"Cu": [1.74, 1.75, 1.77, 1.85, 1.99]}, "next_atom_beyond_those_A": 2.27, "Voronoi_volume_A3": 6.9, "Bader_charge_e": -0.27}, "over_the_lowest_form_eV": {"r²SCAN": 0.08}}, {"form": "E", "H": {"height_A": 0.1, "neighbours_A": {"Cu": [1.77, 1.78, 1.8, 1.85, 1.85, 2.23]}, "next_atom_beyond_those_A": 2.84, "Voronoi_volume_A3": 6.7, "Bader_charge_e": -0.27}, "over_the_lowest_form_eV": {"r²SCAN": 0.09}}, {"form": "F", "H": {"height_A": 0.14, "neighbours_A": {"Cu": [1.75, 1.75, 1.77, 1.85, 1.87]}, "next_atom_beyond_those_A": 2.39, "Voronoi_volume_A3": 6.7, "Bader_charge_e": -0.28}, "over_the_lowest_form_eV": {"r²SCAN": 0.09}}, {"form": "G", "H": {"height_A": 0.33, "neighbours_A": {"Cu": [1.67, 1.67, 1.7, 1.71]}, "next_atom_beyond_those_A": 2.41, "Voronoi_volume_A3": 6.9, "Bader_charge_e": -0.29}, "over_the_lowest_form_eV": {"r²SCAN": 0.19}}, {"form": "H", "H": {"height_A": 0.45, "neighbours_A": {"Cu": [1.63, 1.64, 1.64, 1.65]}, "next_atom_beyond_those_A": 2.74, "Voronoi_volume_A3": 6.9, "Bader_charge_e": -0.31}, "over_the_lowest_form_eV": {"r²SCAN": 0.28}}], "lowest_form_over_the_lowest_state_of_H_here_eV": {"r²SCAN": 0.0, "PBEsol": 0.0, "RPBE": 0.0}, "main_hops": [{"hop": 1, "between_forms": ["G", "E"], "atoms_that_move_A": [["H", 1.11]], "H_at_the_top": {"height_A": 0.12, "neighbours_A": {"Cu": [1.67, 1.67, 1.77, 2.01, 2.02]}, "next_atom_beyond_those_A": 2.37, "Voronoi_volume_A3": 6.9, "Bader_charge_e": -0.27}, "top_over_its_two_ends_eV": {"r²SCAN": [0.01, 0.12]}, "top_over_the_lowest_form_eV": {"r²SCAN": 0.2}}, {"hop": 2, "between_forms": ["D", "G"], "atoms_that_move_A": [["H", 1.21]], "H_at_the_top": {"height_A": 0.12, "neighbours_A": {"Cu": [1.65, 1.66, 1.76]}, "next_atom_beyond_those_A": 2.04, "Voronoi_volume_A3": 6.9, "Bader_charge_e": -0.26}, "top_over_its_two_ends_eV": {"r²SCAN": [0.13, 0.02]}, "top_over_the_lowest_form_eV": {"r²SCAN": 0.21}}, {"hop": 3, "between_forms": ["H", "F"], "atoms_that_move_A": [["H", 1.39]], "H_at_the_top": {"height_A": 0.25, "neighbours_A": {"Cu": [1.6, 1.62, 1.62]}, "next_atom_beyond_those_A": 2.06, "Voronoi_volume_A3": 7.0, "Bader_charge_e": -0.28}, "top_over_its_two_ends_eV": {"r²SCAN": [0.09, 0.27]}, "top_over_the_lowest_form_eV": {"r²SCAN": 0.36}}, {"hop": 4, "between_forms": ["H", "E"], "atoms_that_move_A": [["H", 1.47]], "H_at_the_top": {"height_A": 0.25, "neighbours_A": {"Cu": [1.61, 1.61, 1.63]}, "next_atom_beyond_those_A": 2.08, "Voronoi_volume_A3": 7.0, "Bader_charge_e": -0.27}, "top_over_its_two_ends_eV": {"r²SCAN": [0.1, 0.29]}, "top_over_the_lowest_form_eV": {"r²SCAN": 0.37}}], "lowest_route_along_[3-2-1]": {"hops_in_a_repeat": 7, "repeat_A": {"[3-2-1]": 3.34, "[14-5]": 5.79}, "highest_hop": 4, "migration_barrier_eV": {"r²SCAN": 0.37, "PBEsol": 0.42, "RPBE": 0.31}}, "lowest_route_along_[14-5]": {"hops_in_a_repeat": 7, "repeat_A": {"[3-2-1]": 3.34, "[14-5]": 5.79}, "highest_hop": 4, "migration_barrier_eV": {"r²SCAN": 0.37, "PBEsol": 0.42, "RPBE": 0.31}}}], "result": {"in the perfect crystal": {"carried_in_r²SCAN_by": "H as an interstitial", "activation_energy_eV": {"r²SCAN": 0.36, "PBEsol": 0.4, "RPBE": 0.31}}, "along [3-2-1]": {"carried_in_r²SCAN_by": "H as an interstitial", "activation_energy_eV": {"r²SCAN": 0.37, "PBEsol": 0.42, "RPBE": 0.31}}, "along [14-5]": {"carried_in_r²SCAN_by": "H as an interstitial", "activation_energy_eV": {"r²SCAN": 0.37, "PBEsol": 0.42, "RPBE": 0.31}}, "segregation_energy_eV_negative_if_bound": {"r²SCAN": -0.15, "PBEsol": -0.16, "RPBE": -0.11}, "easiest_top_over_the_lowest_state_in_the_perfect_crystal_eV": {"r²SCAN": 0.22, "PBEsol": 0.26, "RPBE": 0.2}, "easiest_direction_less_the_perfect_crystal_eV": {"r²SCAN": 0.01, "PBEsol": 0.01, "RPBE": 0.0}, "agreement": "In r²SCAN, PBEsol and RPBE the difference is within 0.05 eV of zero.", "with_the_segregation_energy_counted": {"about": "That difference plus the segregation energy is the change in the activation energy of the flux of H, while it's dilute and in equilibrium with the perfect crystal. A strongly bound one soon fills its sites, and then gains less.", "easiest_direction_less_the_perfect_crystal_eV": {"r²SCAN": -0.14, "PBEsol": -0.15, "RPBE": -0.11}, "agreement": "The methods agree on the sign. In r²SCAN, PBEsol and RPBE that flux has a lower activation energy along the boundary. They span 0.04 eV, or 27% of the largest."}, "log10_rates": {"about": "The common logarithm of (kT/h) exp(−E/kT), per second, with that activation energy as E. The prefactor is assumed, and entropies and correlation are left out, so it may be off by a few powers of ten.", "at_100_C": {"easiest direction": {"r²SCAN": 7.9, "PBEsol": 7.2, "RPBE": 8.7, "spread": 1.5}, "perfect crystal": {"r²SCAN": 8.0, "PBEsol": 7.5, "RPBE": 8.7, "spread": 1.2}}, "at_400_C": {"easiest direction": {"r²SCAN": 10.4, "PBEsol": 10.0, "RPBE": 10.8, "spread": 0.8}, "perfect crystal": {"r²SCAN": 10.5, "PBEsol": 10.2, "RPBE": 10.8, "spread": 0.6}}}}, "structures": {"of": "H as an interstitial, at the boundary, relaxed in r²SCAN", "cell_A": [[10.0342, 5.7932, 0.0], [-10.0342, 5.7932, 0.0], [0.9193, 1.8469, 27.0566]], "boundary_at_z_A": 13.53, "symbols": "Cu Cu Cu Cu Cu Cu Cu Cu Cu Cu Cu Cu Cu Cu Cu Cu Cu Cu Cu Cu Cu Cu Cu Cu Cu Cu Cu Cu Cu Cu Cu Cu Cu Cu Cu Cu Cu Cu Cu Cu Cu Cu Cu Cu Cu Cu Cu Cu Cu Cu Cu Cu Cu Cu Cu Cu Cu Cu Cu Cu Cu Cu Cu Cu Cu Cu Cu Cu Cu Cu Cu Cu Cu Cu Cu Cu Cu Cu Cu Cu Cu Cu Cu Cu Cu Cu Cu Cu Cu Cu Cu Cu Cu Cu Cu Cu Cu Cu Cu Cu Cu Cu Cu Cu Cu Cu Cu Cu Cu Cu Cu Cu Cu Cu Cu Cu Cu Cu Cu Cu Cu Cu Cu Cu Cu Cu Cu Cu Cu Cu Cu Cu Cu Cu Cu Cu Cu Cu Cu Cu Cu Cu Cu Cu Cu Cu Cu Cu Cu Cu Cu Cu Cu Cu Cu Cu Cu Cu Cu Cu Cu Cu Cu Cu Cu Cu Cu Cu Cu Cu Cu Cu Cu Cu Cu Cu Cu Cu Cu Cu Cu Cu Cu Cu Cu Cu Cu Cu Cu Cu Cu Cu Cu Cu Cu Cu Cu Cu Cu Cu Cu Cu Cu Cu Cu Cu Cu Cu Cu Cu Cu Cu Cu Cu Cu Cu Cu Cu Cu Cu Cu Cu Cu Cu Cu Cu Cu Cu Cu Cu Cu Cu Cu Cu Cu Cu Cu Cu Cu Cu Cu Cu Cu Cu Cu Cu Cu Cu Cu Cu Cu Cu Cu Cu Cu Cu Cu Cu Cu Cu Cu Cu Cu Cu Cu Cu Cu Cu Cu Cu Cu Cu Cu H", "lowest_form_A": [[2.63, 9.51, 0.02], [-1.21, 6.23, 0.03], [-1.62, 8.68, 0.04], [0.7, 7.83, 0.04], [3.05, 7.07, 0.09], [0.29, 10.39, 0.09], [4.54, 11.11, 0.11], [2.14, 7.75, 24.89], [0.64, 11.78, 24.91], [4.57, 8.46, 24.91], [4.97, 11.02, 24.96], [2.66, 10.17, 24.96], [3.07, 12.63, 24.96], [0.22, 9.35, 24.98], [5.98, 3.72, 0.02], [2.14, 0.43, 0.03], [1.72, 2.89, 0.04], [4.04, 2.04, 0.04], [6.39, 1.28, 0.09], [3.64, 4.6, 0.09], [7.89, 5.32, 0.11], [5.48, 1.95, 24.89], [3.98, 5.99, 24.91], [7.92, 2.67, 24.91], [8.32, 5.23, 24.96], [6.0, 4.37, 24.96], [6.42, 6.84, 24.96], [3.56, 3.55, 24.98], [9.32, 9.51, 0.02], [5.48, 6.23, 0.03], [5.07, 8.68, 0.04], [7.38, 7.83, 0.04], [9.74, 7.07, 0.09], [6.98, 10.39, 0.09], [11.24, 11.11, 0.11], [8.83, 7.75, 24.89], [7.33, 11.78, 24.91], [11.26, 8.46, 24.91], [11.66, 11.02, 24.96], [9.34, 10.17, 24.96], [9.76, 12.63, 24.96], [6.91, 9.35, 24.98], [1.2, 9.23, 2.11], [3.59, 8.43, 2.11], [3.09, 10.89, 2.12], [-0.71, 7.58, 2.12], [-2.63, 5.94, 2.13], [1.67, 6.75, 2.13], [5.51, 10.06, 2.13], [1.67, 10.62, 4.18], [2.15, 8.14, 4.18], [-2.15, 7.31, 4.18], [4.06, 9.79, 4.18], [0.24, 6.48, 4.18], [-0.23, 8.96, 4.18], [5.98, 11.45, 4.19], [2.15, 12.0, 6.24], [2.62, 9.52, 6.24], [3.1, 7.03, 6.24], [-1.67, 8.69, 6.25], [0.24, 10.34, 6.25], [0.72, 7.86, 6.25], [4.54, 11.17, 6.25], [0.71, 11.72, 8.3], [3.1, 10.9, 8.31], [3.57, 8.41, 8.3], [5.49, 10.06, 8.31], [-0.72, 7.58, 8.31], [1.19, 9.24, 8.31], [1.67, 6.76, 8.31], [-2.17, 7.31, 10.36], [1.68, 10.62, 10.36], [5.97, 11.43, 10.36], [4.06, 9.79, 10.37], [3.59, 12.27, 10.38], [-0.25, 8.95, 10.38], [2.14, 8.14, 10.38], [2.14, 12.05, 12.39], [3.04, 7.0, 12.38], [0.29, 10.3, 12.41], [2.65, 9.54, 12.45], [-1.72, 8.68, 12.46], [4.55, 11.15, 12.46], [0.71, 7.86, 12.48], [4.04, 9.87, 14.57], [1.61, 9.05, 14.59], [4.54, 12.38, 14.59], [-0.71, 8.2, 14.6], [-0.3, 10.76, 14.64], [3.61, 7.45, 14.65], [2.13, 11.47, 14.66], [-1.21, 9.6, 16.67], [3.08, 8.79, 16.67], [3.58, 11.26, 16.68], [0.7, 7.95, 16.68], [5.96, 12.11, 16.69], [-1.68, 7.12, 16.69], [1.17, 10.43, 16.69], [4.52, 8.51, 18.74], [5.0, 10.99, 18.74], [2.13, 7.68, 18.75], [2.61, 10.16, 18.74], [3.09, 12.64, 18.75], [0.22, 9.33, 18.75], [0.7, 11.82, 18.75], [3.56, 7.4, 20.81], [4.05, 9.89, 20.81], [4.52, 12.37, 20.81], [1.65, 9.06, 20.81], [2.13, 11.54, 20.81], [-0.74, 8.23, 20.81], [-0.25, 10.71, 20.82], [3.1, 8.79, 22.86], [5.94, 12.1, 22.86], [1.65, 12.91, 22.87], [3.56, 11.27, 22.88], [0.68, 7.96, 22.88], [1.18, 10.42, 22.89], [-1.21, 9.62, 22.89], [4.55, 3.44, 2.11], [6.94, 2.63, 2.11], [6.44, 5.1, 2.12], [2.63, 1.79, 2.12], [0.72, 0.15, 2.13], [5.01, 0.96, 2.13], [8.86, 4.27, 2.13], [5.02, 4.82, 4.18], [5.5, 2.34, 4.18], [1.2, 1.52, 4.18], [7.41, 4.0, 4.18], [3.58, 0.68, 4.18], [3.11, 3.17, 4.18], [9.32, 5.65, 4.19], [5.49, 6.2, 6.24], [5.97, 3.72, 6.24], [6.45, 1.24, 6.25], [1.67, 2.89, 6.24], [3.58, 4.55, 6.24], [4.06, 2.06, 6.25], [7.88, 5.38, 6.25], [4.06, 5.93, 8.3], [6.45, 5.1, 8.3], [6.92, 2.62, 8.31], [8.84, 4.27, 8.31], [2.62, 1.79, 8.31], [4.53, 3.44, 8.31], [5.02, 0.96, 8.31], [1.18, 1.52, 10.36], [5.02, 4.82, 10.35], [9.32, 5.64, 10.36], [7.4, 4.0, 10.37], [6.94, 6.48, 10.38], [3.09, 3.15, 10.38], [5.48, 2.35, 10.38], [5.51, 6.26, 12.37], [6.4, 1.18, 12.41], [3.62, 4.5, 12.4], [6.0, 3.72, 12.45], [1.62, 2.89, 12.46], [7.9, 5.35, 12.46], [4.05, 2.07, 12.48], [7.39, 4.08, 14.57], [4.97, 3.23, 14.6], [7.89, 6.59, 14.59], [2.64, 2.4, 14.6], [3.03, 4.93, 14.67], [6.97, 1.64, 14.64], [5.49, 5.68, 14.68], [2.12, 3.8, 16.67], [6.43, 3.0, 16.67], [6.93, 5.47, 16.68], [4.04, 2.15, 16.68], [9.3, 6.31, 16.69], [1.66, 1.32, 16.69], [4.51, 4.63, 16.7], [7.87, 2.71, 18.74], [8.35, 5.2, 18.74], [5.48, 1.89, 18.74], [5.96, 4.37, 18.75], [6.44, 6.85, 18.75], [3.56, 3.54, 18.75], [4.05, 6.02, 18.76], [6.91, 1.61, 20.8], [7.39, 4.1, 20.81], [7.86, 6.58, 20.81], [5.0, 3.26, 20.81], [5.48, 5.74, 20.82], [2.6, 2.44, 20.82], [3.09, 4.92, 20.82], [6.45, 3.0, 22.86], [9.29, 6.31, 22.86], [5.0, 7.12, 22.87], [6.91, 5.48, 22.88], [4.03, 2.17, 22.88], [4.53, 4.63, 22.89], [2.14, 3.83, 22.89], [7.89, 9.23, 2.11], [10.28, 8.43, 2.11], [9.78, 10.89, 2.12], [5.98, 7.58, 2.12], [4.06, 5.94, 2.13], [8.36, 6.75, 2.13], [12.2, 10.06, 2.13], [8.36, 10.62, 4.18], [8.85, 8.14, 4.18], [4.54, 7.31, 4.18], [10.75, 9.79, 4.18], [6.93, 6.48, 4.18], [6.46, 8.96, 4.18], [12.66, 11.45, 4.19], [8.84, 12.0, 6.24], [9.32, 9.52, 6.24], [9.79, 7.03, 6.25], [5.02, 8.69, 6.24], [6.93, 10.34, 6.25], [7.41, 7.86, 6.25], [11.23, 11.17, 6.25], [7.4, 11.72, 8.3], [9.8, 10.9, 8.31], [10.26, 8.41, 8.31], [12.18, 10.06, 8.31], [5.97, 7.58, 8.3], [7.88, 9.24, 8.31], [8.36, 6.76, 8.31], [4.53, 7.32, 10.35], [8.37, 10.62, 10.36], [12.66, 11.43, 10.36], [10.75, 9.79, 10.37], [10.28, 12.28, 10.38], [6.44, 8.95, 10.38], [8.83, 8.14, 10.38], [8.83, 12.06, 12.39], [9.74, 6.98, 12.41], [6.98, 10.3, 12.41], [9.33, 9.53, 12.45], [4.98, 8.71, 12.45], [11.22, 11.15, 12.45], [7.4, 7.86, 12.48], [10.73, 9.87, 14.57], [8.31, 9.05, 14.59], [11.21, 12.38, 14.6], [5.99, 8.22, 14.6], [6.39, 10.76, 14.64], [10.31, 7.44, 14.64], [8.81, 11.47, 14.66], [5.47, 9.6, 16.67], [9.77, 8.79, 16.67], [10.27, 11.26, 16.68], [7.39, 7.95, 16.68], [12.65, 12.1, 16.7], [5.01, 7.12, 16.7], [7.85, 10.43, 16.69], [11.21, 8.51, 18.74], [11.69, 10.99, 18.75], [8.82, 7.68, 18.74], [9.3, 10.16, 18.74], [9.78, 12.64, 18.75], [6.91, 9.33, 18.75], [7.39, 11.82, 18.75], [10.26, 7.4, 20.8], [10.74, 9.89, 20.81], [11.21, 12.37, 20.81], [8.34, 9.06, 20.81], [8.82, 11.54, 20.81], [5.95, 8.23, 20.81], [6.44, 10.71, 20.82], [9.79, 8.79, 22.86], [12.64, 12.1, 22.86], [8.34, 12.91, 22.87], [10.25, 11.27, 22.88], [7.37, 7.96, 22.88], [7.87, 10.42, 22.88], [5.48, 9.62, 22.89], [4.07, 5.97, 13.51]], "top_of_the_easiest_route_A": [[2.63, 9.51, 0.02], [-1.21, 6.23, 0.03], [-1.62, 8.68, 0.04], [0.7, 7.83, 0.04], [3.05, 7.07, 0.09], [0.29, 10.39, 0.09], [4.54, 11.11, 0.11], [2.14, 7.75, 24.89], [0.64, 11.78, 24.91], [4.57, 8.46, 24.91], [4.97, 11.02, 24.96], [2.66, 10.17, 24.96], [3.07, 12.63, 24.96], [0.22, 9.35, 24.98], [5.98, 3.72, 0.02], [2.14, 0.43, 0.03], [1.72, 2.89, 0.04], [4.04, 2.04, 0.04], [6.39, 1.28, 0.09], [3.64, 4.6, 0.09], [7.89, 5.32, 0.11], [5.48, 1.95, 24.89], [3.98, 5.99, 24.91], [7.92, 2.67, 24.91], [8.32, 5.23, 24.96], [6.0, 4.37, 24.96], [6.42, 6.84, 24.96], [3.56, 3.55, 24.98], [9.32, 9.51, 0.02], [5.48, 6.23, 0.03], [5.07, 8.68, 0.04], [7.38, 7.83, 0.04], [9.74, 7.07, 0.09], [6.98, 10.39, 0.09], [11.24, 11.11, 0.11], [8.83, 7.75, 24.89], [7.33, 11.78, 24.91], [11.26, 8.46, 24.91], [11.66, 11.02, 24.96], [9.34, 10.17, 24.96], [9.76, 12.63, 24.96], [6.91, 9.35, 24.98], [1.22, 9.22, 2.11], [3.61, 8.42, 2.11], [3.1, 10.89, 2.12], [-0.7, 7.58, 2.12], [-2.62, 5.94, 2.13], [1.68, 6.75, 2.13], [5.52, 10.06, 2.13], [1.69, 10.6, 4.18], [2.18, 8.12, 4.18], [-2.13, 7.3, 4.18], [4.09, 9.78, 4.18], [0.26, 6.46, 4.18], [-0.21, 8.95, 4.18], [6.0, 11.43, 4.19], [2.18, 11.98, 6.24], [2.66, 9.5, 6.24], [3.14, 7.01, 6.25], [-1.64, 8.67, 6.24], [0.27, 10.32, 6.24], [0.76, 7.84, 6.24], [4.58, 11.15, 6.25], [0.76, 11.7, 8.3], [3.15, 10.88, 8.3], [3.62, 8.39, 8.3], [5.54, 10.04, 8.3], [-0.67, 7.55, 8.29], [1.24, 9.21, 8.3], [1.72, 6.73, 8.31], [-2.11, 7.25, 10.32], [1.74, 10.6, 10.36], [6.02, 11.39, 10.36], [4.11, 9.76, 10.37], [3.66, 12.25, 10.38], [-0.18, 8.92, 10.35], [2.2, 8.11, 10.38], [2.23, 12.03, 12.38], [3.13, 6.94, 12.4], [0.37, 10.28, 12.42], [2.7, 9.49, 12.46], [-1.62, 8.55, 12.34], [4.61, 11.12, 12.47], [0.78, 7.83, 12.47], [3.99, 9.89, 14.57], [1.55, 9.07, 14.58], [4.47, 12.39, 14.6], [-0.77, 8.21, 14.6], [-0.35, 10.79, 14.64], [3.55, 7.48, 14.65], [2.05, 11.49, 14.66], [-1.26, 9.62, 16.7], [3.03, 8.82, 16.67], [3.52, 11.28, 16.68], [0.65, 7.97, 16.67], [5.9, 12.11, 16.7], [-1.74, 7.15, 16.7], [1.12, 10.44, 16.7], [4.48, 8.53, 18.75], [4.96, 11.0, 18.75], [2.1, 7.7, 18.74], [2.57, 10.18, 18.75], [3.05, 12.65, 18.75], [0.18, 9.34, 18.76], [0.66, 11.83, 18.75], [3.54, 7.41, 20.8], [4.02, 9.9, 20.81], [4.49, 12.38, 20.81], [1.63, 9.06, 20.81], [2.1, 11.55, 20.82], [-0.76, 8.24, 20.82], [-0.28, 10.72, 20.82], [3.09, 8.8, 22.86], [5.93, 12.11, 22.87], [1.64, 12.91, 22.87], [3.55, 11.28, 22.88], [0.67, 7.96, 22.88], [1.17, 10.43, 22.89], [-1.22, 9.63, 22.89], [4.56, 3.43, 2.11], [6.95, 2.63, 2.11], [6.45, 5.09, 2.11], [2.64, 1.78, 2.12], [0.73, 0.15, 2.13], [5.02, 0.95, 2.13], [8.87, 4.26, 2.13], [5.04, 4.81, 4.18], [5.52, 2.33, 4.18], [1.22, 1.51, 4.18], [7.43, 3.99, 4.18], [3.61, 0.67, 4.18], [3.14, 3.15, 4.19], [9.34, 5.64, 4.19], [5.53, 6.18, 6.24], [6.0, 3.7, 6.24], [6.48, 1.22, 6.24], [1.71, 2.88, 6.25], [3.62, 4.53, 6.25], [4.1, 2.05, 6.25], [7.92, 5.36, 6.24], [4.11, 5.9, 8.31], [6.49, 5.08, 8.3], [6.97, 2.59, 8.3], [8.88, 4.24, 8.29], [2.67, 1.77, 8.31], [4.58, 3.42, 8.32], [5.07, 0.94, 8.32], [1.24, 1.49, 10.35], [5.09, 4.79, 10.38], [9.38, 5.6, 10.35], [7.46, 3.96, 10.34], [6.99, 6.45, 10.36], [3.16, 3.13, 10.39], [5.56, 2.31, 10.4], [5.56, 6.24, 12.39], [6.48, 1.11, 12.41], [3.72, 4.48, 12.44], [6.07, 3.68, 12.48], [1.68, 2.87, 12.45], [7.96, 5.38, 12.42], [4.13, 2.04, 12.49], [7.28, 4.13, 14.72], [4.88, 3.29, 14.6], [7.82, 6.62, 14.61], [2.59, 2.41, 14.61], [2.97, 4.98, 14.62], [6.87, 1.67, 14.67], [5.37, 5.73, 14.68], [2.08, 3.82, 16.66], [6.36, 3.02, 16.71], [6.86, 5.51, 16.71], [3.99, 2.17, 16.69], [9.25, 6.33, 16.69], [1.61, 1.34, 16.69], [4.46, 4.65, 16.7], [7.83, 2.73, 18.76], [8.31, 5.21, 18.76], [5.44, 1.9, 18.76], [5.91, 4.39, 18.76], [6.4, 6.87, 18.76], [3.52, 3.55, 18.75], [4.01, 6.04, 18.75], [6.88, 1.62, 20.81], [7.37, 4.11, 20.82], [7.84, 6.59, 20.82], [4.97, 3.27, 20.82], [5.45, 5.76, 20.82], [2.58, 2.45, 20.82], [3.06, 4.93, 20.81], [6.43, 3.0, 22.87], [9.28, 6.31, 22.86], [4.98, 7.12, 22.87], [6.9, 5.48, 22.88], [4.01, 2.17, 22.88], [4.51, 4.64, 22.89], [2.12, 3.84, 22.89], [7.91, 9.22, 2.11], [10.3, 8.42, 2.11], [9.8, 10.89, 2.11], [5.99, 7.58, 2.12], [4.07, 5.94, 2.13], [8.37, 6.75, 2.13], [12.21, 10.06, 2.13], [8.38, 10.6, 4.18], [8.87, 8.12, 4.18], [4.56, 7.3, 4.18], [10.78, 9.78, 4.18], [6.95, 6.46, 4.18], [6.48, 8.94, 4.18], [12.69, 11.43, 4.19], [8.87, 11.98, 6.24], [9.35, 9.5, 6.24], [9.83, 7.02, 6.24], [5.05, 8.67, 6.24], [6.96, 10.32, 6.24], [7.44, 7.84, 6.24], [11.26, 11.15, 6.25], [7.45, 11.68, 8.29], [9.84, 10.87, 8.3], [10.31, 8.39, 8.31], [12.23, 10.04, 8.31], [6.01, 7.55, 8.3], [7.92, 9.2, 8.3], [8.41, 6.73, 8.3], [4.58, 7.28, 10.35], [8.42, 10.57, 10.35], [12.72, 11.39, 10.37], [10.8, 9.76, 10.37], [10.35, 12.24, 10.36], [6.49, 8.91, 10.38], [8.88, 8.1, 10.38], [8.93, 11.97, 12.36], [9.83, 6.95, 12.39], [7.04, 10.26, 12.42], [9.4, 9.48, 12.45], [5.01, 8.66, 12.45], [11.32, 11.11, 12.46], [7.45, 7.84, 12.48], [10.68, 9.9, 14.57], [8.25, 9.09, 14.58], [11.16, 12.39, 14.59], [5.94, 8.22, 14.6], [6.32, 10.78, 14.62], [10.24, 7.47, 14.65], [8.73, 11.52, 14.66], [5.42, 9.62, 16.67], [9.72, 8.82, 16.67], [10.22, 11.28, 16.67], [7.34, 7.98, 16.68], [12.6, 12.12, 16.68], [4.95, 7.15, 16.7], [7.8, 10.45, 16.69], [11.17, 8.52, 18.74], [11.66, 11.0, 18.74], [8.78, 7.7, 18.74], [9.26, 10.18, 18.74], [9.74, 12.66, 18.74], [6.87, 9.35, 18.75], [7.35, 11.83, 18.75], [10.23, 7.41, 20.8], [10.71, 9.9, 20.81], [11.18, 12.38, 20.81], [8.32, 9.07, 20.81], [8.8, 11.55, 20.81], [5.92, 8.25, 20.82], [6.41, 10.73, 20.82], [9.78, 8.8, 22.86], [12.62, 12.11, 22.86], [8.33, 12.91, 22.87], [10.24, 11.28, 22.88], [7.36, 7.97, 22.88], [7.86, 10.43, 22.88], [5.47, 9.63, 22.89], [7.97, 3.99, 13.28]]}, "run_times": ["search for forms and paths on the learned potential PET-MAD, 18 runs (108 to 274 atoms): 2 to 699 s each on 8 vCPUs (AMD EPYC, AMD EPYC 9755, Intel Xeon).", "search for forms and paths on the learned potential PET-MAD (274 atoms): 25,077 s on 16 vCPUs (AMD EPYC 9755).", "force constants on the learned potential PET-MAD, from which DFT's optimiser starts, 16 runs (273 to 274 atoms): 115 to 499 s each on 8 vCPUs (AMD EPYC 9755).", "r²SCAN relaxations of forms, paths and saddles in the DFT code, 20 runs (273 to 274 atoms): 14 to 111 s each on one H100.", "r²SCAN single point, with a search for lower electronic states, in the DFT code, 16 runs (108 to 274 atoms): 42 to 100 s each on one H100.", "PBEsol stresses of the perfect crystal, for its lattice, in the DFT code (1 atoms): 4 s on 16 vCPUs (AMD EPYC).", "PBEsol single point, with a search for lower electronic states, in the DFT code, 9 runs (108 to 274 atoms): 22 to 71 s each on one H100.", "RPBE stresses of the perfect crystal, for its lattice, in the DFT code (1 atoms): 5 s on 16 vCPUs (AMD EPYC).", "RPBE single point, with a search for lower electronic states, in the DFT code, 9 runs (108 to 274 atoms): 26 to 65 s each on one H100.", "r²SCAN single point, with a search for lower electronic states, in the DFT code (273 atoms): 1,623 s on 32 vCPUs (AMD EPYC).", "r²SCAN relaxations of forms, paths and saddles in the DFT code, 4 runs (108 to 109 atoms): 180 to 434 s each on 8 vCPUs (AMD EPYC, AMD EPYC 9755).", "r²SCAN single point, with a search for lower electronic states, in the DFT code, 4 runs (108 to 109 atoms): 494 to 592 s each on 16 vCPUs (AMD EPYC).", "PBEsol single point, with a search for lower electronic states, in the DFT code, 2 runs (109 atoms): 425 to 431 s each on 16 vCPUs (AMD EPYC 9755).", "RPBE single point, with a search for lower electronic states, in the DFT code, 2 runs (109 atoms): 459 to 917 s each on 16 vCPUs (Intel Xeon 6975P-C, Intel Xeon Platinum 8375C)."]}